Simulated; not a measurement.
{"material": "amorphous Sc₀.₇Hf₀.₃O₁.₆₅ on GaN", "family": "amorphous insulators on GaN and silicon carbide", "design": {"channel": "GaN", "host": "Sc", "guest": "Hf", "share": 0.3, "nitrogen": 0}, "what": "one cell of amorphous Sc₀.₇Hf₀.₃O₁.₆₅", "formula": "Hf12Sc28O66", "method": "Quenched from the melt with the learned potential PET-MAD, which also gave the vibrations, and relaxed with its cell in r²SCAN (our DFT code). The gap with vibrations is from one snapshot, so its difference from the gap at rest is noisy. A gap is at Γ. It passes over one filled level for every 20 anions, and up to as many empty ones that are spread over fewer than ten atoms. Our DFT code is version 0.2.0, and VASP is version 6.6.1, in our patched build r10. PET-MAD gives forces in two ways, as the gradient of its energy and by a quicker direct prediction, which needn't agree with it. This cell was quenched with the gradient, and the glasses in the method's own check against measurements with the direct forces. The optical permittivity is from r²SCAN in VASP.", "check_against_measurements": {"summary": "Barriers for holes were compared with 18 photoemission values from three groups, mostly of simple oxides on GaN. A change of insulator within one group's values was 0.63 eV off, against 1.03 eV for predicting no change, but among the metal oxides alone it was hardly better than predicting no change. Barriers for electrons failed the same check (1.6 eV off, no better than no change), and oxynitrides, the interface's own dipole and the other properties are unchecked.", "properties": {"barrier for holes": {"bar": "missed, with an error in a change of 0.63 eV, where 0.5 was allowed and predicting no change gives 1.03", "least_change_taken_as_resolved": "0.65 eV"}}, "failed": {"barrier for electrons": "an error in a change of 1.63 eV, against a bar of 0.50 and 1.60 for predicting no change"}}, "known_limit": "Against 12 measured cases on GaN and SiC, ten of this method's conduction edges were within about 0.8 eV, as often high as low. MgO's was about 3 eV too low, and that of an oxide of Al and Ti 1.5 eV too high. So a change in the barrier for electrons between insulators was no better than predicting none.", "caveats": ["By our own rule, a cell is partly crystallised if its cations' strongest Bragg peak is over half a perfect crystal's. Glassy ones have 0.15 to 0.4 of it, and some lie between.", "The hybrid's gaps of these glasses can miss those of real films by about 2 eV either way. Silica's is 9.9 eV against a measured 8.9 (Afanas'ev and Stesmans, 2000), and MgO's barriers on GaN are 2.3 eV for holes and 0.1 for electrons, against a measured 1.2 and 2.8 (Supardan and colleagues, 2019)."], "quench_ps": 13.8, "partly_crystallised": false, "density_g_cm3": 5.385, "optical_permittivity_zz": 4.105, "gap_ev": {"r2scan": 4.56, "hse06": 5.7, "dielectric_dependent_pbe0": 6.39, "dielectric_dependent_pbe0_with_vibrations": 6.104}, "cations": {"Hf": {"anions_around": 6.167, "median_bond_angstrom": 2.083}, "Sc": {"anions_around": 5.857, "median_bond_angstrom": 2.098}}, "largest_force_left_ev_angstrom": 0.039, "structure_from_learned_potential": {"lattice_angstrom": [[11.135, 0.0, 0.0], [0.0, 11.135, 0.0], [0.0, 0.0, 11.135]], "sites_fractional": [["O", 0.3512, 0.5124, 0.1048], ["O", 0.8485, 0.9971, 0.1021], ["O", 0.6841, 0.283, 0.9323], ["O", 0.7645, 0.9414, 0.4713], ["O", 0.7042, 0.8501, 0.2296], ["O", 0.65, 0.3381, 0.7074], ["Hf", 0.3287, 0.1742, 0.5457], ["Sc", 0.4925, 0.5296, 0.2052], ["Sc", 0.4308, 0.648, 0.4567], ["Hf", 0.1521, 0.1847, 0.8559], ["Hf", 0.5223, 0.2629, 0.8286], ["Hf", 0.6006, 0.6605, 0.6909], ["Sc", 0.1304, 0.1104, 0.3147], ["O", 0.0483, 0.593, 0.5442], ["O", 0.1775, 0.8491, 0.7419], ["O", 0.235, 0.1287, 0.6996], ["Sc", 0.2832, 0.8521, 0.1526], ["O", 0.4719, 0.3324, 0.209], ["O", 0.4215, 0.4883, 0.381], ["Sc", 0.8615, 0.3086, 0.3383], ["O", 0.3594, 0.8098, 0.3305], ["O", 0.4909, 0.2361, 0.4588], ["Sc", 0.0144, 0.3244, 0.1086], ["Hf", 0.1791, 0.5476, 0.1361], ["O", 0.1965, 0.5177, 0.7017], ["O", 0.6372, 0.4829, 0.1106], ["O", 0.401, 0.3804, 0.8916], ["O", 0.3075, 0.8932, 0.9727], ["O", 0.5766, 0.7533, 0.5247], ["Sc", 0.4142, 0.0477, 0.9973], ["Sc", 0.7568, 0.0251, 0.3007], ["Sc", 0.8556, 0.5616, 0.5951], ["O", 0.4885, 0.0878, 0.8313], ["Sc", 0.1183, 0.9918, 0.6567], ["O", 0.8627, 0.7057, 0.4768], ["O", 0.8431, 0.159, 0.7671], ["O", 0.1722, 0.5424, 0.32], ["O", 0.4974, 0.2101, 0.0272], ["Sc", 0.2857, 0.3726, 0.3382], ["O", 0.9462, 0.9823, 0.6033], ["O", 0.2158, 0.3221, 0.5001], ["O", 0.1737, 0.0503, 0.4804], ["Sc", 0.706, 0.6647, 0.3959], ["Sc", 0.8794, 0.7502, 0.865], ["O", 0.1992, 0.3452, 0.1788], ["Sc", 0.4459, 0.7547, 0.9246], ["O", 0.1541, 0.9701, 0.2017], ["Hf", 0.9409, 0.8685, 0.4527], ["O", 0.1654, 0.7248, 0.0948], ["O", 0.5377, 0.82, 0.755], ["Hf", 0.9909, 0.5878, 0.35], ["O", 0.9406, 0.4294, 0.4461], ["O", 0.5502, 0.6724, 0.3075], ["Sc", 0.9985, 0.8888, 0.1657], ["O", 0.998, 0.864, 0.9738], ["O", 0.4223, 0.2912, 0.6687], ["O", 0.0079, 0.1991, 0.9807], ["O", 0.0007, 0.7639, 0.2987], ["O", 0.1428, 0.4429, 0.9845], ["O", 0.4672, 0.5448, 0.6234], ["Sc", 0.5699, 0.9363, 0.5274], ["O", 0.5245, 0.6068, 0.8456], ["O", 0.4191, 0.9926, 0.1742], ["O", 0.9974, 0.5129, 0.1703], ["O", 0.9211, 0.4359, 0.6997], ["O", 0.3028, 0.1791, 0.3367], ["Sc", 0.3681, 0.5211, 0.7851], ["Sc", 0.1626, 0.7978, 0.9125], ["Sc", 0.4833, 0.1523, 0.2967], ["Sc", 0.9161, 0.0444, 0.9253], ["O", 0.0362, 0.6649, 0.8136], ["O", 0.0591, 0.0385, 0.8216], ["Hf", 0.5224, 0.8477, 0.2367], ["Sc", 0.8166, 0.531, 0.1041], ["O", 0.5703, 0.9109, 0.9911], ["Hf", 0.6418, 0.2999, 0.1089], ["O", 0.5665, 0.9911, 0.3558], ["Hf", 0.806, 0.0908, 0.6006], ["O", 0.3975, 0.9971, 0.5383], ["O", 0.6869, 0.5363, 0.5299], ["O", 0.2946, 0.6726, 0.8556], ["Hf", 0.1625, 0.6935, 0.6508], ["Sc", 0.3461, 0.3255, 0.0598], ["O", 0.6454, 0.0387, 0.6522], ["Sc", 0.7358, 0.8665, 0.0502], ["O", 0.0992, 0.3254, 0.7621], ["O", 0.7872, 0.9134, 0.8683], ["O", 0.1044, 0.8304, 0.5259], ["O", 0.8027, 0.6992, 0.0158], ["O", 0.3099, 0.7289, 0.5581], ["O", 0.2734, 0.1696, 0.9843], ["O", 0.4445, 0.7426, 0.1083], ["Sc", 0.6164, 0.9634, 0.8154], ["O", 0.6652, 0.1718, 0.2357], ["O", 0.7788, 0.665, 0.7298], ["O", 0.8008, 0.1881, 0.4538], ["Sc", 0.0885, 0.4109, 0.5864], ["Sc", 0.8053, 0.3292, 0.8084], ["Hf", 0.0439, 0.4815, 0.8432], ["O", 0.0064, 0.2346, 0.2716], ["O", 0.8237, 0.343, 0.1573], ["O", 0.8109, 0.5745, 0.284], ["Sc", 0.5417, 0.3794, 0.5621], ["O", 0.9451, 0.9919, 0.3213], ["O", 0.895, 0.4481, 0.939], ["Sc", 0.2741, 0.8871, 0.4661]]}, "structure_after_r2scan": {"lattice_angstrom": [[11.417, 0.074, -0.038], [0.074, 10.912, 0.132], [-0.038, 0.132, 11.034]], "sites_fractional": [["O", 0.3295, 0.49, 0.1451], ["O", 0.8405, 0.996, 0.0989], ["O", 0.6814, 0.2871, 0.9362], ["O", 0.7635, 0.9523, 0.4671], ["O", 0.7052, 0.8332, 0.2294], ["O", 0.6465, 0.349, 0.7142], ["Hf", 0.3342, 0.1795, 0.5492], ["Sc", 0.4891, 0.5356, 0.2021], ["Sc", 0.4344, 0.6545, 0.4557], ["Hf", 0.1535, 0.1778, 0.8558], ["Hf", 0.5226, 0.2703, 0.8358], ["Hf", 0.6001, 0.6583, 0.6933], ["Sc", 0.1532, 0.1412, 0.3021], ["O", 0.0449, 0.5978, 0.5399], ["O", 0.1792, 0.8504, 0.7338], ["O", 0.2411, 0.127, 0.7014], ["Sc", 0.2807, 0.8562, 0.1544], ["O", 0.484, 0.3315, 0.2117], ["O", 0.4261, 0.4882, 0.3847], ["Sc", 0.8563, 0.3099, 0.3429], ["O", 0.3625, 0.8094, 0.3226], ["O", 0.5074, 0.2258, 0.4777], ["Sc", 0.0089, 0.317, 0.1109], ["Hf", 0.1667, 0.553, 0.1319], ["O", 0.1944, 0.5173, 0.6976], ["O", 0.6372, 0.4881, 0.1139], ["O", 0.3984, 0.3841, 0.9043], ["O", 0.3084, 0.8906, 0.9678], ["O", 0.5775, 0.7584, 0.5263], ["Sc", 0.415, 0.0446, 0.9934], ["Sc", 0.7539, 0.0134, 0.2854], ["Sc", 0.8501, 0.5589, 0.5909], ["O", 0.4956, 0.091, 0.8312], ["Sc", 0.1189, 0.9984, 0.6455], ["O", 0.8581, 0.7096, 0.4742], ["O", 0.8383, 0.1577, 0.7748], ["O", 0.1637, 0.538, 0.3174], ["O", 0.4988, 0.2066, 0.0317], ["Sc", 0.286, 0.3877, 0.3332], ["O", 0.9474, 0.9889, 0.598], ["O", 0.2183, 0.3285, 0.4972], ["O", 0.1823, 0.0657, 0.4754], ["Sc", 0.707, 0.6719, 0.3858], ["Sc", 0.8803, 0.7475, 0.8581], ["O", 0.1912, 0.3033, 0.1885], ["Sc", 0.4391, 0.7431, 0.9214], ["O", 0.1575, 0.9746, 0.2143], ["Hf", 0.9382, 0.8734, 0.4507], ["O", 0.1636, 0.7301, 0.093], ["O", 0.5367, 0.8154, 0.7655], ["Hf", 0.9874, 0.5867, 0.349], ["O", 0.9427, 0.4286, 0.4494], ["O", 0.55, 0.6732, 0.3064], ["Sc", 0.0023, 0.8988, 0.1671], ["O", 0.9978, 0.8671, 0.9737], ["O", 0.4206, 0.3093, 0.6752], ["O", 0.0145, 0.1878, 0.9852], ["O", 0.9979, 0.7647, 0.2944], ["O", 0.1402, 0.4387, 0.9896], ["O", 0.4684, 0.5522, 0.6197], ["Sc", 0.5715, 0.9427, 0.5191], ["O", 0.5197, 0.5952, 0.8439], ["O", 0.4108, 0.9887, 0.1679], ["O", 0.995, 0.5107, 0.1694], ["O", 0.9211, 0.4369, 0.7033], ["O", 0.3246, 0.1909, 0.3471], ["Sc", 0.365, 0.5132, 0.7754], ["Sc", 0.1618, 0.8018, 0.9067], ["Sc", 0.4958, 0.1614, 0.3109], ["Sc", 0.917, 0.0432, 0.9205], ["O", 0.0378, 0.6663, 0.8122], ["O", 0.0582, 0.0371, 0.8136], ["Hf", 0.5234, 0.8451, 0.2153], ["Sc", 0.816, 0.5261, 0.104], ["O", 0.5729, 0.9013, 0.0107], ["Hf", 0.6421, 0.3021, 0.1132], ["O", 0.5683, 0.9837, 0.3394], ["Hf", 0.8027, 0.0915, 0.6054], ["O", 0.3999, 0.9976, 0.5299], ["O", 0.6856, 0.5366, 0.5262], ["O", 0.2919, 0.6651, 0.8583], ["Hf", 0.1611, 0.6964, 0.6407], ["Sc", 0.3453, 0.3141, 0.0676], ["O", 0.6473, 0.0302, 0.6548], ["Sc", 0.7427, 0.8566, 0.0497], ["O", 0.0993, 0.3219, 0.7605], ["O", 0.7855, 0.9097, 0.8674], ["O", 0.1049, 0.8413, 0.5152], ["O", 0.8096, 0.6917, 0.0098], ["O", 0.3046, 0.7305, 0.5484], ["O", 0.2772, 0.1641, 0.9826], ["O", 0.4386, 0.7195, 0.1064], ["Sc", 0.6168, 0.96, 0.8187], ["O", 0.6762, 0.1789, 0.2502], ["O", 0.7761, 0.6619, 0.7296], ["O", 0.7954, 0.2203, 0.4852], ["Sc", 0.0879, 0.4105, 0.5832], ["Sc", 0.8013, 0.333, 0.8115], ["Hf", 0.0439, 0.4783, 0.8422], ["O", 0.997, 0.2314, 0.2794], ["O", 0.8222, 0.3404, 0.1551], ["O", 0.8118, 0.568, 0.2861], ["Sc", 0.5471, 0.385, 0.5622], ["O", 0.9323, 0.9906, 0.313], ["O", 0.9004, 0.4409, 0.9415], ["Sc", 0.274, 0.8955, 0.4534]]}, "run_times": ["r²SCAN and HSE06 on the channel's crystal in our DFT code (4 atoms): 11 s on 16 vCPUs (Intel Xeon).", "melt and quench of the insulator on the channel with PET-MAD, 10 runs (283 atoms): 889 to 1,781 s each on 16 vCPUs (AMD EPYC, Intel Xeon).", "r²SCAN relaxation of the stack in our DFT code, 10 runs (373 atoms): 397 to 949 s each on 16 vCPUs (AMD EPYC, Intel Xeon).", "melt, quench and vibrations of the glass with PET-MAD, on its energy's gradient, 6 runs (106 atoms): 1,701 to 3,241 s each on 4 vCPUs (AMD EPYC, Intel Xeon).", "r²SCAN relaxation of the glass in our DFT code, 6 runs (106 atoms): 97 to 909 s each on 16 vCPUs (AMD EPYC, Intel Xeon).", "levels of the glass in our DFT code, once with HSE06 and twice with dielectric-dependent PBE0, 6 runs (106 atoms): 314 to 906 s each on 16 vCPUs (AMD EPYC, Intel Xeon)."]}